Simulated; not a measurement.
{"formula": "Hf2MnAl3", "space_group": "R-3m", "property": "Bader charges", "method": {"name": "r²SCAN, with Bader's analysis of the density", "program": "our DFT code", "known_error": "In our tests on over 100 crystals, our DFT code's and VASP's mean charges of an element differed by 0.01 e in the median, and by about 0.3 e at most, in perchlorates, where our DFT code's match a calculation with all the electrons."}, "notes": ["A Bader charge is not an oxidation state: in a salt it's usually smaller, and in an alloy it also counts how the atoms share the space.", "Our own script averages the atoms' charges, and gives any maximum of the density on a bond between two like atoms of a non-metal or metalloid to those atoms.", "Electrons between the atoms, as in an electride, count as an atom's unless the density has a maximum there.", "The values leave out spin–orbit coupling.", "The remaining notes are on the crystal's structure and ground state.", "r²SCAN can give a metal moments that are too large, or that the real one lacks, and can choose the wrong order."], "caution": "The crystal's structure or ground state is in some doubt; see the notes after the results.", "values": {"mean_charges_e": {"Hf": 1.0, "Mn": -1.11, "Al": -0.3}, "mean_basin_volumes_Å3": {"Hf": 17.1, "Mn": 18.8, "Al": 16.2}}, "structure": {"cell": {"a": 5.256, "c": 12.74}, "sites": [["Hf", "6c", 0, 0, 0.3729], ["Mn", "3a", 0, 0, 0], ["Al", "9d", 0.5, 0, 0.5]], "relaxed_in": "r²SCAN", "starting_structure": "a calculated one from the Alexandria database"}, "ground_state": {"method": "r²SCAN", "program": "our DFT code", "energy_above_hull_meV_per_atom": 8, "magnetic_order": "antiferromagnetic"}, "notes_on_the_results": {"notes": ["The remaining notes are on the crystal's structure and ground state.", "The crystal lies 8 meV per atom above another structure of this formula, one from Alexandria in space group P6_3/mmc.", "In its magnetic order, a distortion strains the crystal by up to 0.2% and shifts atoms by up to 0.03 Å, which is averaged out in the structure that is given."]}, "run_times": {"this_property": ["Our DFT code, r²SCAN single point with Bader charges (24 atoms, 256 k-points, spin-polarised): 76 s on 16 vCPUs (AMD EPYC)."]}}